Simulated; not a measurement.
{"material": "amorphous In₆₆Ga₃₄ oxide", "nominal_atomic_percent": {"Ga": 13.6, "In": 26.4, "O": 60.0}, "how_its_cells_were_made": "The learned potential PET-MAD-S 1.6 cooled 6 melts of about 100 atoms (starting temperature 3200 to 3500 K) at 70 to 78 K/ps, with its pressure corrected to DFT's, to 45% of their starting temperature, and then to 300 K in a few ps. VASP, in r²SCAN+rVV10 without spin, then relaxed each glass's atoms and volume at 0 K. Springs kept the hot anions from pairing. So fast a quench leaves more disorder than a real glass has, and the composition may really crystallise or unmix.", "cell": "Number 4 of 6. One cell's values scatter about the glass's.", "atoms_in_the_cell": {"Ga": 13, "In": 27, "O": 60}, "structure": {"method": "A learned potential's quench, last relaxed in r²SCAN+rVV10 by our DFT code.", "cubic_cell_side_angstrom": 10.922, "positions_angstrom": {"Ga": [[3.47, 1.53, 7.75], [2.87, 7.39, 6.02], [7.04, 10.69, 3.97], [5.59, 8.83, 10.18], [2.96, 4.53, 8.13], [4.28, 4.39, 10.54], [1.17, 4.25, 2.96], [6.52, 2.07, 1.68], [8.22, 9.39, 1.29], [0.51, 4.08, 6.7], [6.63, 2.99, 4.87], [1.53, 8.4, 3.28], [3.26, 10.84, 4.78]], "In": [[4.9, 8.89, 2.81], [10.9, 0.73, 8.47], [0.07, 9.14, 0.13], [5.16, 5.33, 2.23], [6.32, 3.39, 7.87], [8.53, 4.89, 2.39], [8.01, 6.45, 10.42], [10.39, 6.76, 4.63], [2.86, 9.61, 8.42], [3.44, 3.98, 5.22], [10.43, 9.9, 5.29], [3.58, 2.35, 2.36], [2.83, 7.55, 10.92], [0.09, 6.16, 0.84], [5.73, 9.99, 6.41], [5.2, 6.79, 7.84], [6.98, 7.48, 4.56], [1.27, 2.86, 10.84], [6.6, 0.58, 9.43], [8.39, 5.54, 7.11], [3.6, 10.85, 0.42], [0.26, 7.02, 8.04], [0.89, 1.8, 4.82], [9.68, 1.32, 2.4], [8.67, 3.16, 10.26], [8.76, 9.03, 7.91], [8.76, 1.68, 6.37]], "O": [[5.1, 1.86, 8.46], [4.0, 5.95, 0.55], [10.51, 2.16, 9.95], [4.68, 10.43, 9.59], [1.78, 7.08, 4.58], [8.42, 6.1, 4.13], [7.53, 9.4, 5.32], [1.43, 10.79, 5.36], [9.79, 10.46, 1.32], [5.15, 10.34, 4.35], [7.6, 0.78, 2.57], [2.92, 9.6, 3.33], [4.51, 8.22, 6.33], [2.72, 3.03, 7.0], [9.25, 7.87, 0.68], [10.3, 5.49, 6.35], [6.43, 7.37, 9.5], [2.87, 3.53, 9.73], [9.44, 5.04, 0.13], [7.96, 1.91, 8.36], [4.94, 3.49, 1.06], [3.23, 4.33, 3.17], [1.37, 7.77, 1.58], [2.07, 0.67, 8.61], [10.82, 2.35, 6.8], [7.08, 9.84, 10.83], [3.13, 1.75, 4.34], [6.8, 6.65, 6.52], [7.01, 5.79, 1.31], [10.33, 9.75, 9.2], [6.42, 3.47, 3.13], [1.17, 5.04, 8.13], [8.73, 2.98, 1.61], [9.83, 0.91, 4.48], [9.61, 10.82, 7.0], [7.09, 9.03, 2.76], [2.08, 9.61, 10.53], [5.31, 3.6, 5.96], [1.26, 3.98, 4.96], [5.17, 6.95, 3.59], [4.96, 0.87, 1.82], [1.77, 8.24, 7.25], [9.99, 8.12, 6.34], [0.86, 7.17, 10.06], [0.56, 2.46, 2.83], [3.84, 10.92, 6.67], [6.97, 2.07, 10.82], [6.88, 9.86, 8.09], [10.67, 5.49, 2.91], [6.94, 1.19, 5.32], [10.66, 8.66, 3.65], [4.8, 4.84, 8.76], [4.46, 8.83, 0.83], [9.12, 7.02, 8.59], [2.33, 1.45, 0.96], [7.69, 4.62, 8.91], [1.4, 4.53, 1.1], [3.44, 5.7, 6.62], [7.96, 3.64, 6.07], [3.93, 7.91, 9.13]]}}, "density": {"method": "The volume that VASP's r²SCAN+rVV10 gave after the learned potential's quench.", "known_error": "It was 4% from the measured density (root mean square) in 45 oxide glasses and dense films.", "g_per_cm3": 6.33}, "thermal_conductivity": {"method": "Calculated by the harmonic theory of Allen and Feldman, in r²SCAN+rVV10 without spin, by our plane-wave PAW DFT code. That relaxed the cell's atoms again at its volume, to 0.003 eV/Å, and found its force constants by perturbation theory, at 500 eV and Γ. They were interpolated to 4×4×4 wavevectors, with the long-ranged forces of the Born charges. A mode's diffusivity sums its couplings to the others by the heat flux, and we gave that sum's delta function a Gaussian's standard deviation of 1 meV, which is four spacings of the lower half of the modes. The modes have Bose–Einstein statistics, and the structure is frozen at every temperature. Anharmonicity, the long free paths of sound waves, any electrons' heat and a film's interfaces are left out.", "known_error": "It usually reads low, and it failed its check on films. For about 55 bulk oxide glasses at room temperature, it gave a median 0.8 of the measured value, and 0.65 to 1.1 for eight in ten. About a quarter of those were measured as diffusivities, which we multiplied by our own heat capacities. For 19 oxide and nitride films the median was 0.8 too, but that range was 0.5 to 1.6, and it predicted the changes between one laboratory's films no better than assuming none. In–Zn and In–Ga–Zn oxides read 0.45 to 0.75, and no oxide of Hf or Zr could be checked. Other temperatures are nearly unchecked, and the cold values can be much lower still, as Si₃N₄'s was at 100 K.", "at_300_k_w_per_m_k": 0.789, "along_x_y_and_z_at_300_k_w_per_m_k": [0.785, 0.802, 0.78], "by_temperature_w_per_m_k": {"100 K": 0.453, "150 K": 0.587, "200 K": 0.68, "250 K": 0.744, "300 K": 0.789, "400 K": 0.844, "500 K": 0.873, "600 K": 0.891}}, "dielectric_response": {"method": "Perturbation theory in r²SCAN+rVV10 by our DFT code, on a shifted 2×2×2 mesh, with the ions' part from the harmonic modes at Γ. One soft mode can dominate that part in a cell.", "known_error": "These weren't themselves checked against measurements. In 356 oxide cells both constants were a median 2% above those of a method in VASP, whose static constant erred by about 25% against measured oxides. That one was 1.6 to 1.8 times too high for five of nine films with much La or Zr, and only 0.4 to 0.6 of the four highest measured constants, those of Nb₂O₅, SrTa₂O₆, LaLuO₃ and a bismuth borate.", "electronic_dielectric_constant": 4.17, "static_dielectric_constant": 34.4, "mean_born_charges_e": {"Ga": 2.95, "In": 3.24, "O": -2.1}}, "run_times": ["r²SCAN+rVV10 relaxation, perturbation theory with a field and Allen–Feldman sums in our DFT code (100 atoms): 691 s on 16 vCPUs (Intel Xeon)."]}